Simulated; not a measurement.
{"formula": "C2H7K2NO13V2", "space_group": "P-1", "property": "orbital make-up of the electronic states", "method": {"name": "r²SCAN+U+rVV10 (U = 1 eV on V), with Löwdin's projections of the states", "program": "our DFT code", "known_error": "In our tests on eleven compounds of Cr to Ni, VASP's U, which acts on other orbitals than our DFT code's, gave the d states 1 to 9 points more of the valence edge, in one made the lowest empty state another band's, and moved the d states' centre up by up to 0.4 eV and the anion's p down by up to 0.6 in the five where those were compared, while another choice of orbitals often changes a share by 10 to 60% of itself."}, "notes": ["Our DFT code projects the states on free atoms' orbitals, made orthogonal by Löwdin's method, and our own script averages over energy, so counts and shares are approximate.", "A shell's centre is the mean energy of the middle 80% of its filled states, over all its element's atoms, and its marks are the means around their 10% and 90% points. Its count includes its share of the bonds, so a formally empty shell has one too.", "What a shell has below the lowest energy that is counted, as in the 2s bands of N, O and F, is left out, so its count can be short.", "Energies are from the valence-band top, and states are counted down to −12 eV, or −17 for K 3p. A shell may have gaps between its marks, so its centre is a mean and needn't be a level. Weight in a distant band can pull a mark far out, and the centre too.", "The U lowers the filled states of the shell that it acts on and raises the empty ones, so these figures depend on its size.", "The shares of the highest filled and the lowest empty state are means over any states that are degenerate with them. Those within 0.3 eV can differ, since a flatter band nearby can outweigh that state.", "The rest of the states lies in shells that aren't named, such as most elements' outer s, or in no orbital, as between the atoms. Most metals' empty p shells aren't projected on, so their neighbours' counts and shares take in part of that weight.", "The remaining notes are on the crystal's structure and ground state.", "In our tests on oxides, the gap in r²SCAN with a U missed measured ones by 0.5 eV on average, and was about as often too wide as too narrow."], "values": {"filled_shells": {"K 3p": {"electrons_per_atom": 6.0, "centre_eV": -12.01, "lower_mark_eV": -12.2, "upper_mark_eV": -11.8}, "V 3d": {"electrons_per_atom": 2.9, "centre_eV": -3.56, "lower_mark_eV": -6.2, "upper_mark_eV": -1.8}, "C 2p": {"electrons_per_atom": 2.2, "centre_eV": -6.47, "lower_mark_eV": -9.3, "upper_mark_eV": -3.5}, "O 2p": {"electrons_per_atom": 4.5, "centre_eV": -3.76, "lower_mark_eV": -6.8, "upper_mark_eV": -0.8}, "N 2p": {"electrons_per_atom": 3.8, "centre_eV": -7.89, "lower_mark_eV": -9.5, "upper_mark_eV": -4.6}, "H 1s": {"electrons_per_atom": 0.5, "centre_eV": -7.04, "lower_mark_eV": -9.3, "upper_mark_eV": -4.1}}, "shares_within_0.3_eV_of_the_valence_band_top_percent": {"O 2p": 97, "V 3d": 1, "the rest": 2}, "shares_within_0.3_eV_of_the_conduction_band_bottom_percent": {"V 3d": 67, "O 2p": 27, "H 1s": 1, "C 2p": 1, "the rest": 4}, "shares_of_the_highest_filled_state_percent": {"O 2p": 97, "V 3d": 1, "the rest": 2}, "shares_of_the_lowest_empty_state_percent": {"V 3d": 65, "O 2p": 28, "C 2p": 2, "H 1s": 1, "the rest": 4}}, "structure": {"cell": {"a": 7.538, "b": 7.839, "c": 11.692, "alpha": 71.99, "beta": 72.96, "gamma": 65.67}, "sites": [["K", "2i", 0.2096, 0.4505, 0.0752], ["K", "2i", 0.2805, 0.2205, 0.5131], ["V", "2i", 0.1839, 0.6331, 0.6278], ["V", "2i", 0.3166, 0.8018, 0.8109], ["C", "2i", 0.2842, 0.7644, 0.23], ["C", "2i", 0.4601, 0.5839, 0.2543], ["O", "2i", 0.0246, 0.4853, 0.7117], ["O", "2i", 0.0419, 0.8756, 0.833], ["O", "2i", 0.0872, 0.3158, 0.3316], ["O", "2i", 0.1356, 0.8983, 0.5776], ["O", "2i", 0.1363, 0.6758, 0.8281], ["O", "2i", 0.1747, 0.2395, 0.9476], ["O", "2i", 0.2519, 0.5788, 0.4949], ["O", "2i", 0.2877, 0.059, 0.7495], ["O", "2i", 0.3277, 0.7972, 0.611], ["O", "2i", 0.3528, 0.7525, 0.9486], ["O", "2i", 0.4087, 0.4109, 0.7025], ["O", "2i", 0.4588, 0.443, 0.2241], ["O", "2i", 0.4905, 0.9362, 0.7159], ["N", "2i", 0.2487, 0.8988, 0.3052], ["H", "2i", 0.1124, 0.157, 0.0119], ["H", "2i", 0.1141, 1.0077, 0.2955], ["H", "2i", 0.1532, 0.7258, 0.2496], ["H", "2i", 0.2386, 0.8291, 0.396], ["H", "2i", 0.3109, 0.832, 0.1328], ["H", "2i", 0.225, 0.1823, 0.8761], ["H", "2i", 0.3587, 0.9585, 0.2824]], "relaxed_in": "r²SCAN+U+rVV10 (U = 1 eV on V)", "starting_structure": "a measured one from the Crystallography Open Database"}, "ground_state": {"method": "r²SCAN+U+rVV10", "program": "our DFT code", "energy_above_hull_meV_per_atom": 447, "magnetic_order": "none"}, "notes_on_the_results": {"notes": ["The highest energy at which K 3p holds most of the states is −11.77 eV, and the next band begins 1.85 eV above that."]}, "run_times": {"this_property": ["Our DFT code, r²SCAN+U+rVV10 single point with density of states (54 atoms, 48 k-points, 360-point k-mesh for the density of states): 5.7 min on 16 vCPUs (Intel Xeon)."]}}